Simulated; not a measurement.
{"formula": "Ba4CaMn2MoO12", "space_group": "R3m", "property": "phonon spectrum", "method": {"name": "harmonic phonons by finite displacements in r²SCAN+U", "program": "The DFT code for the forces and phonopy 4.13 for the interpolation, with our own scripts for the force constants and sums", "known_error": "In our tests of r²SCAN on magnetic insulators, mostly with a U, the highest optical frequency at Γ, without any longitudinal shift, was typically 1% from the measured one and at worst 35% (17 crystals), and the entropy, which lacks the spins' part, up to 22% too low (4)."}, "notes": ["The force constants are from frozen waves at 6 distinct wavevectors, on a superlattice that is at least 11 Å across.", "Its magnetic state has less symmetry than its space group, as has any distortion that comes with it, which can split modes, and where it makes two kinds of one named point, the softer is listed.", "The LO–TO splitting is from Born charges and ε∞ found by perturbation theory with PBEsol+U, on the crystal as relaxed in PBEsol+U, with a U of 3.9 eV on Mn and 4.38 eV on Mo, so the longitudinal modes and the highest frequency are less sure than the rest.", "The optical frequencies at Γ are without the shift of the longitudinal modes.", "The sums over the modes are given whether or not the crystal survives to each temperature, and leave out anharmonicity, thermal expansion and the spins' part.", "An instability between the calculated wavevectors could be missed, as could a weak one to a uniform strain.", "The Debye temperature is that of a Debye spectrum with the same mean frequency, and can lie far from the usual one, which rests on the sound waves.", "The dispersion's lines are in the reciprocal axes of the conventional cell, and run from Γ up to the wave that doubles the primitive cell. A point with * is interpolated, which is least sure for the lowest branches, and can make a real mode imaginary. At ζ = 0 the longitudinal modes have their shift for that direction. The moments make some equivalent directions unlike. Each line is only one of those, and its indices don't say which.", "Wavevectors q are in the reciprocal axes of the conventional cell.", "The remaining notes are on the crystal's structure and ground state.", "In our tests on oxides, the gap in r²SCAN with a U missed measured ones by 0.5 eV on average, and was about as often too wide as too narrow.", "r²SCAN+U can choose the wrong magnetic order, or give one to a crystal that really has none."], "values": {"has_imaginary_modes": false, "highest_frequency_cm-1": 868, "optical_frequencies_at_gamma_cm-1": [51, 51, 57, 75, 75, 78, 86, 90, 93, 93, 102, 105, 105, 118, 118, 127, 132, 133, 162, 185, 186, 223, 224, 237, 245, 273, 273, 274, 296, 296, 329, 335, 335, 353, 353, 384, 402, 402, 422, 422, 428, 446, 446, 491, 494, 494, 554, 554, 569, 620, 635, 635, 648, 726, 726, 749, 856], "highest_longitudinal_frequency_at_gamma_cm-1": 867, "frequencies_at_zone_boundary_cm-1": {"q = (0, 0, 3/2)": [29, 30, 49, 49, 66, 70, 70, 80, 83, 83, 95, 96, 100, 102, 106, 107, 110, 110, 130, 130, 134, 168, 187, 187, 191, 224, 224, 245, 268, 269, 306, 306, 328, 328, 328, 357, 358, 361, 394, 402, 402, 422, 422, 444, 446, 446, 494, 494, 531, 554, 554, 612, 627, 635, 636, 670, 726, 726, 770, 868], "q = (0, 1/2, 1)": [56, 62, 67, 69, 72, 76, 82, 88, 88, 95, 95, 100, 102, 114, 135, 135, 142, 145, 146, 161, 180, 181, 205, 208, 216, 223, 251, 268, 268, 279, 288, 292, 303, 319, 334, 345, 355, 355, 378, 400, 417, 422, 432, 444, 446, 461, 470, 491, 521, 535, 554, 581, 607, 632, 636, 688, 725, 726, 809, 834], "q = (1/2, 0, 1/2)": [57, 62, 70, 70, 74, 78, 83, 87, 89, 93, 97, 102, 111, 114, 125, 132, 133, 138, 166, 179, 180, 190, 190, 198, 203, 233, 252, 257, 270, 274, 284, 291, 305, 326, 336, 352, 357, 363, 373, 400, 418, 422, 422, 444, 447, 457, 462, 491, 527, 536, 554, 580, 610, 632, 636, 680, 725, 726, 812, 835]}, "dispersion_cm-1": {"(ζ, 0, 0)": {"ζ = 0": [0, 0, 0, 51, 55, 57, 75, 76, 78, 86, 90, 93, 94, 102, 105, 105, 118, 127, 130, 132, 162, 168, 185, 208, 223, 233, 237, 245, 273, 274, 275, 296, 318, 329, 335, 335, 353, 353, 384, 402, 402, 422, 426, 428, 446, 446, 491, 494, 498, 554, 569, 570, 620, 635, 648, 660, 726, 749, 779, 856], "ζ = 3/4*": [51, 52, 63, 63, 71, 78, 81, 86, 90, 91, 96, 97, 102, 107, 112, 116, 122, 132, 143, 147, 159, 181, 187, 189, 209, 227, 236, 257, 265, 282, 294, 297, 313, 329, 334, 353, 358, 361, 371, 401, 411, 422, 433, 438, 445, 451, 486, 493, 516, 548, 554, 589, 609, 635, 641, 673, 726, 732, 791, 850], "ζ = 3/2": [56, 62, 67, 69, 72, 76, 82, 88, 88, 95, 95, 100, 102, 114, 135, 135, 142, 145, 146, 161, 180, 181, 205, 208, 216, 223, 251, 268, 268, 279, 288, 292, 303, 319, 334, 345, 355, 355, 378, 400, 417, 422, 432, 444, 446, 461, 470, 491, 521, 535, 554, 581, 607, 632, 636, 688, 725, 726, 809, 834]}, "(ζ, ζ, 0)": {"ζ = 0": [0, 0, 0, 51, 55, 57, 75, 76, 78, 86, 90, 93, 94, 102, 105, 105, 118, 127, 130, 132, 162, 168, 185, 208, 223, 233, 237, 245, 273, 274, 275, 296, 318, 329, 335, 335, 353, 353, 384, 402, 402, 422, 426, 428, 446, 446, 491, 494, 498, 554, 569, 570, 620, 635, 648, 660, 726, 749, 779, 856], "ζ = 1/3*": [56, 62, 66, 70, 79, 83, 85, 87, 95, 96, 101, 106, 115, 127, 130, 137, 144, 149, 161, 166, 171, 177, 194, 203, 213, 233, 247, 270, 271, 278, 288, 292, 307, 324, 338, 343, 351, 357, 376, 410, 412, 426, 430, 442, 450, 458, 460, 488, 518, 530, 575, 576, 601, 630, 640, 685, 721, 732, 814, 828], "ζ = 1/2": [56, 62, 67, 69, 72, 76, 82, 88, 88, 95, 95, 100, 102, 114, 135, 135, 142, 145, 146, 161, 180, 181, 205, 208, 216, 223, 251, 268, 268, 279, 288, 292, 303, 319, 334, 345, 355, 355, 378, 400, 417, 422, 432, 444, 446, 461, 470, 491, 521, 535, 554, 581, 607, 632, 636, 688, 725, 726, 809, 834]}, "(0, 0, ζ)": {"ζ = 0": [0, 0, 0, 51, 51, 57, 75, 75, 78, 87, 93, 93, 96, 105, 105, 117, 118, 124, 127, 132, 133, 162, 185, 186, 223, 224, 238, 245, 273, 273, 292, 296, 297, 335, 335, 353, 353, 381, 388, 402, 402, 422, 422, 441, 446, 446, 494, 494, 529, 554, 555, 609, 626, 635, 635, 665, 726, 726, 767, 867], "ζ = 3/4*": [15, 15, 47, 52, 53, 68, 72, 72, 78, 85, 94, 94, 98, 105, 105, 115, 115, 117, 127, 131, 131, 165, 186, 186, 214, 223, 224, 245, 271, 271, 300, 300, 311, 332, 332, 355, 355, 371, 392, 402, 402, 422, 422, 443, 446, 446, 494, 494, 530, 554, 554, 611, 626, 635, 635, 668, 726, 726, 768, 868], "ζ = 3/2": [29, 30, 49, 49, 66, 70, 70, 80, 83, 83, 95, 96, 100, 102, 106, 107, 110, 110, 130, 130, 134, 168, 187, 187, 191, 224, 224, 245, 268, 269, 306, 306, 328, 328, 328, 357, 358, 361, 394, 402, 402, 422, 422, 444, 446, 446, 494, 494, 531, 554, 554, 612, 627, 635, 636, 670, 726, 726, 770, 868]}}, "density_of_states": {"bin_width_cm-1": 50, "percent_of_modes": [1, 18, 12, 8, 6, 8, 6, 5, 10, 5, 3, 4, 5, 2, 3, 1, 2, 0]}, "mean_frequency_cm-1": 317, "mean_frequency_by_element_cm-1": {"Ba": 90, "Ca": 278, "Mn": 340, "Mo": 265, "O": 397}, "debye_temperature_of_the_mean_frequency_K": 608, "widest_gap_cm-1": 33, "branch_groups": [{"branches": 39, "range_cm-1": [0, 394], "kinetic_energy_percent": {"O": 47, "Ba": 31}}, {"branches": 16, "range_cm-1": [400, 648], "kinetic_energy_percent": {"O": 84, "Mn": 14}}, {"branches": 1, "range_cm-1": [659, 688], "kinetic_energy_percent": {"O": 83, "Mn": 14}}, {"branches": 2, "range_cm-1": [721, 749], "kinetic_energy_percent": {"O": 89}}, {"branches": 1, "range_cm-1": [767, 814], "kinetic_energy_percent": {"O": 88}}, {"branches": 1, "range_cm-1": [828, 868], "kinetic_energy_percent": {"O": 95}}], "zero_point_energy_meV_per_atom": 59.0, "vibrational_free_energy_meV_per_atom": {"50 K": 59, "100 K": 56, "200 K": 43, "298 K": 22, "600 K": -79, "1000 K": -269}, "vibrational_entropy_J_per_K_mol_atoms": {"50 K": 2.6, "100 K": 7.6, "200 K": 16.7, "298 K": 24.0, "600 K": 39.3, "1000 K": 51.5}, "isochoric_heat_capacity_J_per_K_mol_atoms": {"50 K": 4.9, "100 K": 10.0, "200 K": 16.5, "298 K": 19.9, "600 K": 23.4, "1000 K": 24.3}, "isochoric_specific_heat_at_298_K_J_per_g_K": 0.403, "mean_on_site_force_constant_N_per_m": {"Ba": 80, "Ca": 201, "Mn": 474, "Mo": 632, "O": 188}, "rms_displacement_along_one_axis_at_298_K_Å": {"Ba": 0.096, "Ca": 0.071, "Mn": 0.069, "Mo": 0.072, "O": 0.107}, "rms_displacement_along_one_axis_at_0_K_Å": {"Ba": 0.039, "Ca": 0.042, "Mn": 0.037, "Mo": 0.033, "O": 0.063}, "rms_displacement_by_axis_at_298_K_Å": {"Ba": {"c": 0.105, "perpendicular to c": 0.091}, "Ca": {"c": 0.071, "perpendicular to c": 0.072}, "Mn": {"c": 0.066, "perpendicular to c": 0.07}, "Mo": {"c": 0.065, "perpendicular to c": 0.075}, "O": {"c": 0.104, "perpendicular to c": 0.108}}}, "structure": {"cell": {"a": 5.85, "c": 29.124}, "sites": [["Ba", "3a", 0, 0, 0], ["Ba", "3a", 0, 0, 0.1431], ["Ba", "3a", 0, 0, 0.4052], ["Ba", "3a", 0, 0, 0.5727], ["Ca", "3a", 0, 0, 0.2801], ["Mn", "3a", 0, 0, 0.6873], ["Mn", "3a", 0, 0, 0.7736], ["Mo", "3a", 0, 0, 0.8651], ["O", "9b", 0.1469, 0.8531, 0.7344], ["O", "9b", 0.1581, 0.8419, 0.8947], ["O", "9b", 0.182, 0.818, 0.32], ["O", "9b", 0.1882, 0.8118, 0.4832]], "relaxed_in": "r²SCAN+U (U = 1.7 eV on Mn and 2.7 eV on Mo)", "starting_structure": "a calculated one from the Materials Project"}, "ground_state": {"method": "r²SCAN+U", "program": "dft", "energy_above_hull_meV_per_atom": 11, "magnetic_order": "antiferromagnetic"}, "notes_on_the_results": {"notes": ["The zone's boundary is listed only where a wave doubles the cell. The softest mode there has 39% of its kinetic energy on Ba, 34% on O and 16% on Mo, and moves the atoms mostly perpendicular to c. O moves furthest.", "The forces are those of its calculated antiferromagnetic order at 0 K."]}, "run_times": {"this_property": ["r²SCAN+U single point, 301 runs (spin-polarised): from 29 s (40 atoms, 60 k-points) to 2.0 min (80 atoms, 30 k-points) on 16 vCPUs (AMD EPYC), summing to 6.6 h.", "PBEsol+U single point (40 atoms, 16 k-points, spin-polarised): 35 s on 4 vCPUs (AMD EPYC).", "PBEsol+U single point (40 atoms, 80 k-points, spin-polarised): 39 s on 16 vCPUs (AMD EPYC).", "PBEsol+U relaxation (40 atoms, 16 k-points, spin-polarised, 8 steps): 19 s on 16 vCPUs (AMD EPYC).", "PBEsol+U single point with band energies, 2 runs (40 atoms, 80 k-points, spin-polarised): 73 s (bands at 28 k-points) and 98 s (bands at 54 k-points) on 16 vCPUs (AMD EPYC).", "PBEsol+U DFPT permittivity and Born charges with their ground state (40 atoms, 36 k-points, further k-points of its own for the field's response, spin-polarised): 1.9 min on 16 vCPUs (AMD EPYC).", "phonopy, phonon spectrum and thermal properties from given force constants (20 atoms): 17 s on 4 vCPUs (Intel Xeon).", "phonopy, phonon density of states from given force constants (20 atoms): 7 s on 4 vCPUs (Intel Xeon).", "phonopy, phonon dispersion from given force constants (20 atoms): 2 s on 4 vCPUs (Intel Xeon).", "Together these used 107 vCPU-hours."]}}